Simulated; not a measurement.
{"title": "H₃PO₄ breaking the Si–O back bond of (*O)₂Si(OH)₂, on α-cristobalite SiO₂(101) with 4.9 single silanols per nm² (after 1 H₂O)", "sort": "cleavage of a back bond", "process": "chemical etching, by neutral molecules or atoms in a vacuum, with no ions, light or solvent", "equation": "(*O)₂Si(OH)₂ + H₃PO₄(g) → (*O)Si(OH)₂(OPO(OH)₂) + *OH", "notation": "A star marks an atom that is bound to the rest of the solid, a dot a dangling bond, and (g) one molecule or atom in the gas.", "surface": "α-cristobalite SiO₂(101) with 4.9 single silanols per nm². The surface had already been through (*O)₃Si(OH) + H₂O(g) → (*O)₂Si(OH)₂ + *OH. Each earlier step gave the lowest such product that a search found, whatever its barrier.", "molecules": ["H₃PO₄, phosphoric acid"], "series": [{"series": "A molecule breaks one of a surface atom's bonds (the proton's relay: none; the surface: α-cristobalite SiO₂(101) with 4.9 single silanols per nm²; the site: 1; the bond: to *O (a back bond); the atom's end groups: (OH)₂; the atom's bonds to the solid: 2; the earlier steps: 1 × H₂O)", "what_changes": "the etchant", "here": "H₃PO₄"}, {"series": "A molecule breaks one of a surface atom's bonds (the etchant: H₃PO₄; the proton's relay: none; the atom's end groups: (OH)₂; the atom's bonds to the solid: 2; the earlier steps: 1 × H₂O; the kind of bond: one to the solid)", "what_changes": "the surface and its site", "here": "α-cristobalite SiO₂(101) with 4.9 single silanols per nm²; site 1; (*O)₂Si(OH)₂; bond to *O (a back bond)"}, {"series": "A molecule breaks one of a surface atom's bonds (the etchant: H₃PO₄; the proton's relay: none; the surface: α-cristobalite SiO₂(101) with 4.9 single silanols per nm²; the site: 1; the atom's end groups at first: (OH); the kind of bond: one to the solid; the earlier steps' gas: H₂O)", "what_changes": "the number of earlier steps on that atom", "here": "1, (*O)₂Si(OH)₂, bond to *O (a back bond)"}], "method": {"slab": "The slab was cut from the bulk crystal, with two sheets of tetrahedra. Its lowest layers are held at the bulk's places, and their cut bonds are capped with H. Its top was annealed with the learned potential PET-MAD-S 1.6, and r²SCAN+rVV10 then chose among several forms. For this record DFT relaxed all but the 40 held atoms of the slab's 115 (Si₃₂H₁₈O₆₅), in a periodic cell of 12.86 by 12.86 Å at 99° (1.63 nm²) that is 27.5 Å high.", "dft": "Plane-wave PAW DFT, with a cutoff of 540 eV (around which the plane waves fade out), the Γ point alone, Gaussian smearing of 0.01 eV and a dipole correction. Each gas is one molecule in a box, at the same cutoff. Structures were converged on r²SCAN+rVV10's own forces, to 0.03 eV/Å unless a doubt says otherwise, by our optimiser, in which a learned potential only chooses the next point. Each energy is then a single point with a search for lower electronic states, magnetic ones included. The values in HSE06-D3(BJ), rev-vdW-DF2, RPBE and ωB97M-V are such single points on r²SCAN+rVV10's structures, and not those methods' own minima or saddles. RPBE has no dispersion term, so can put a state that dispersion binds, as it does a large adsorbed molecule, far too high.", "search": "Paths were searched with the potential PET-MAD (PET-MAD-S 1.6, learned from r²SCAN without spin), with D3(BJ) added. From 2 choices of reacting atoms it relaxed 207 poses with the bonds half made, tried to climb from 36 of them to saddles, and drove the bonds from 16 other starts, and found 43 paths, repeats included. 6 of the lowest paths were then tried in DFT. The record gives one that runs downhill from the gas if there is one, and otherwise the lowest, preferring those without side reactions. Each saddle has a negative curvature in DFT, and was followed down on both sides. A lower path, or another reaction altogether, may exist. Any barrier between the gas and the path's start wasn't searched for in DFT. Beside those counts, a second search from 40 new starts, with another learned potential, offered DFT two further paths. The lowest product was also sought by a second search, from new starts.", "clusters": "A value “on a cluster” is the slab's in ωB97M-V, plus the named method's less ωB97M-V's on H9O8PSi2, which is cut from each structure around the reacting atoms, with H on its 4 cut bonds. A gas is its own cluster. Those runs are the DFT code's, all-electron and scalar-relativistic, with the functionals in x2c-TZVPPall with added diffuse functions, and with no counterpoise correction. CCSD(T) is on restricted Hartree–Fock orbitals, with a frozen core and frozen natural orbitals, in x2c-TZVPPall, and MP2 adds the step to x2c-QZVPPall with diffuse functions, without extrapolating. Whatever the cluster leaves out, such as most of a molecule's binding by dispersion, stays the hybrid's. As a test of the cut, the change from r²SCAN+rVV10 to ωB97M-V in the barrier differs by 0.04 eV between cluster and slab, or 3% of that value. The lowest product has a cluster of its own, around its reacting atoms and any other changed bonds, which is cut from the surface before the step too. No test of that cut is given.", "zero_point_terms": "They are harmonic, from the vibrations of 16 atoms at and around the reacting bonds, with all the others held.", "warnings": "The optimiser's points go through the program's interface for dynamics, which can warn of a trajectory's energy whenever the search jumps to an unrelated structure. A real change of electronic state at a given structure shows against its single point, and is then listed as a doubt."}, "known_errors": ["Where 17 saddles from the same search were set against experiments, mostly for small molecules on silicon and metals, r²SCAN+rVV10's energy from the gas was off by 0.38 eV on average (70% of their mean size), and too low in 16. Against seven measured activation energies of eliminations from silanes, halodisilanes and germanes in the gas, r²SCAN+rVV10 with zero-point terms was off by 0.18 eV on average (8%), and missed our mark on the changes between like reactions (0.28 eV off, or about 100% of their mean size). On those molecules ωB97M-V (7%) and CCSD(T) (5%) met our marks. The highest step of one atom's removal didn't predict the measured activation energies of eight whole etches of Si and SiO₂, and missed our mark. Three of those, all by halogens or their atoms, had a stage for which no path to a stable product was found, and the other five were off by 0.8 eV on average (about 80%).", "In a random 44 steps with a whole barrier, a harder search from another seed moved that by a mean 0.04 eV (3%), and lowered no highest saddle by over 0.05 eV, but in two it found only a barrier 0.3 or 0.5 eV (5 or 48%) higher. Of eight with a partial or stray path, it lowered one by 1.05 eV (75% of those barriers' mean). Of 11 with no barrier, it gave a saddle in one. ", "Energies are electronic ones, extrapolated to no smearing, with no zero-point, thermal or entropy terms and no spin–orbit coupling. They hold for this slab and coverage, and the slab's size wasn't varied for this case.", "A surface that earlier steps prepared may not be in its lowest form. "], "doubts": ["Some of these results are doubtful; see the notes after them."], "reacting_bonds": {"mechanism_searched": "The reacting Si atom gains OPO(OH)₂, and the O atom from which it parts gains H.", "site_and_mechanism": "directly", "bonds_to_form": ["Si81–O117", "O85–H121"], "bonds_to_break": ["O118–H121", "Si81–O85"]}, "outcome": "Two saddles were found on the path.", "values": [{"quantity": "barrier", "definition": "The energy of saddle 1 less that of the adsorbed complex. It's the path's largest rise from a minimum to a later saddle. The path itself starts 0.62 eV above the latter, and no barrier between those two was calculated.", "eV": {"r²SCAN+rVV10": 1.27, "CCSD(T) on a cluster": 1.34, "HSE06-D3(BJ)": 1.34, "rev-vdW-DF2": 1.29, "RPBE": 1.5, "ωB97M-V": 1.26}, "agreement": "The slab's 4 methods with dispersion span 0.08 eV, or 6% of r²SCAN+rVV10's value.", "zero_point_term_to_add_eV": {"r²SCAN+rVV10": 0.0}}, {"quantity": "saddle's energy from the gas", "definition": "The energy of saddle 1 less that of the reactants apart. It's negative where the saddle lies below the gas's level.", "eV": {"r²SCAN+rVV10": -0.27, "CCSD(T) on a cluster": -0.1, "HSE06-D3(BJ)": -0.21, "rev-vdW-DF2": -0.15, "RPBE": 0.79, "ωB97M-V": -0.18}, "agreement": "The slab's 4 methods with dispersion agree on the sign, and span 0.12 eV, or 44% of r²SCAN+rVV10's value. RPBE, without dispersion, has the opposite sign to r²SCAN+rVV10.", "zero_point_term_to_add_eV": {"r²SCAN+rVV10": 0.07}}, {"quantity": "reverse barrier", "definition": "The energy of saddle 1 less that of the path's end. It's the largest such rise on the way back from the path's end.", "eV": {"r²SCAN+rVV10": 0.59, "CCSD(T) on a cluster": 0.62, "HSE06-D3(BJ)": 0.63, "rev-vdW-DF2": 0.6, "RPBE": 0.69, "ωB97M-V": 0.57}, "agreement": "The slab's 4 methods with dispersion span 0.06 eV, or 10% of r²SCAN+rVV10's value.", "zero_point_term_to_add_eV": {"r²SCAN+rVV10": -0.02}}, {"quantity": "adsorption energy", "definition": "The energy of the adsorbed complex less that of the reactants apart. It's negative where the gas binds, before it reacts. Only places near the reacting sites were searched.", "eV": {"r²SCAN+rVV10": -1.53, "CCSD(T) on a cluster": -1.44, "HSE06-D3(BJ)": -1.56, "rev-vdW-DF2": -1.43, "RPBE": -0.7, "ωB97M-V": -1.44}, "agreement": "The slab's 4 methods with dispersion agree on the sign, and span 0.13 eV, or 8% of r²SCAN+rVV10's value. RPBE, without dispersion, has the same sign as r²SCAN+rVV10.", "zero_point_term_to_add_eV": {"r²SCAN+rVV10": 0.07}}, {"quantity": "reaction energy", "definition": "The energy of the path's end less that of the reactants apart. It's negative where the step releases energy. The product is the minimum in which this path ends, and may not be the lowest.", "eV": {"r²SCAN+rVV10": -0.85, "CCSD(T) on a cluster": -0.72, "HSE06-D3(BJ)": -0.84, "rev-vdW-DF2": -0.74, "RPBE": 0.1, "ωB97M-V": -0.75}, "agreement": "The slab's 4 methods with dispersion agree on the sign, and span 0.11 eV, or 13% of r²SCAN+rVV10's value. RPBE, without dispersion, has the opposite sign to r²SCAN+rVV10.", "zero_point_term_to_add_eV": {"r²SCAN+rVV10": 0.09}}, {"quantity": "reaction energy to the lowest product found", "definition": "The same equation's energy, to the lowest product of a separate search over sites and conformers, which a learned potential proposed and DFT relaxed. No path to that product was calculated. This case's series take this value. Its route or site: directly. In it O78 is bonded to H121 and Si54; Si81 is bonded to O105, O113, O85 and O117; O117 is bonded to P116 and Si81; O118 is bonded to P116; H121 is bonded to O78.", "eV": {"r²SCAN+rVV10": -1.24, "CCSD(T) on a cluster": -1.13, "HSE06-D3(BJ)": -1.25, "rev-vdW-DF2": -1.13, "RPBE": -0.3, "ωB97M-V": -1.14}, "agreement": "The slab's 4 methods with dispersion agree on the sign, and span 0.12 eV, or 10% of r²SCAN+rVV10's value. RPBE, without dispersion, has the same sign as r²SCAN+rVV10."}], "rate_constants": {"about": "log₁₀ of rates in s⁻¹ over one saddle at one site, by harmonic transition-state theory. Each takes its method's energies, and r²SCAN+rVV10's quantum vibrations of the atoms that the zero-point terms cover, with those under 50 cm⁻¹ raised to that. The spread is that of the methods with dispersion. It isn't the whole error, since tunnelling, other paths, anharmonic motion and the other atoms' entropy are left out. None is given where a barrier is too low for the theory, or from a molecule that the method binds by under 3kT. They haven't been checked against measurements, and aren't rates of growth or etching.", "tables": [{"of": "From the gas over saddle 1. It's for a free site and an ideal gas at 1 Torr, and holds while adsorbed molecules mostly desorb again. None is given where they would mostly fill the site.", "rates": [{"celsius": 600, "log10_per_second": {"r²SCAN+rVV10": -0.1, "CCSD(T) on a cluster": -1.0, "HSE06-D3(BJ)": -0.4, "rev-vdW-DF2": -0.8, "RPBE": -6.2, "ωB97M-V": -0.6}, "spread_in_decades": 0.9}]}, {"of": "From the adsorbed complex over saddle 1. The molecule can desorb instead, so this doesn't rank gases by how readily they react.", "rates": [{"celsius": 25, "log10_per_second": {"r²SCAN+rVV10": -9.5, "CCSD(T) on a cluster": -10.7, "HSE06-D3(BJ)": -10.8, "rev-vdW-DF2": -9.8, "RPBE": -13.4, "ωB97M-V": -9.4}, "spread_in_decades": 1.4}, {"celsius": 250, "log10_per_second": {"r²SCAN+rVV10": -0.3, "CCSD(T) on a cluster": -1.0, "HSE06-D3(BJ)": -1.1, "rev-vdW-DF2": -0.5, "RPBE": -2.6, "ωB97M-V": -0.3}, "spread_in_decades": 0.8}, {"celsius": 600, "log10_per_second": {"r²SCAN+rVV10": 4.5, "CCSD(T) on a cluster": 4.1, "HSE06-D3(BJ)": 4.1, "rev-vdW-DF2": 4.4, "RPBE": 3.2, "ωB97M-V": 4.5}, "spread_in_decades": 0.4}]}, {"of": "Backwards from the path's end over saddle 1.", "rates": [{"celsius": 25, "log10_per_second": {"r²SCAN+rVV10": 2.7, "CCSD(T) on a cluster": 2.1, "HSE06-D3(BJ)": 2.0, "rev-vdW-DF2": 2.5, "RPBE": 1.0, "ωB97M-V": 3.0}, "spread_in_decades": 1.0}, {"celsius": 250, "log10_per_second": {"r²SCAN+rVV10": 6.9, "CCSD(T) on a cluster": 6.6, "HSE06-D3(BJ)": 6.5, "rev-vdW-DF2": 6.8, "RPBE": 5.9, "ωB97M-V": 7.1}, "spread_in_decades": 0.6}, {"celsius": 600, "log10_per_second": {"r²SCAN+rVV10": 9.2, "CCSD(T) on a cluster": 9.0, "HSE06-D3(BJ)": 8.9, "rev-vdW-DF2": 9.1, "RPBE": 8.6, "ωB97M-V": 9.3}, "spread_in_decades": 0.4}]}]}, "notes": ["The first search's path had its top at -0.27 eV from the reactants apart in r²SCAN+rVV10, and a saddle at which none of the step's bonds was clearly changing. So the search was repeated from another seed. That gave a path whose saddles and end reach -0.27 eV, and whose end, which may be no minimum or may have reacted further, lies at -0.85 eV. It was less sound or not clearly better, so this record gives the first. The first's end lies at -0.85 eV."], "states": {"about": "All of these are r²SCAN+rVV10's, unless a key names another method. An atom's number is its place in the cell, and a bonded neighbour is any atom within about 1.3 times the sum of the covalent radii, which at a saddle can be a mere contact. Energies count from the surface before the step, with any arriving gas far away. An imaginary wavenumber is from DFT's curvature along a direction that the optimiser's model gave, so its size is a lower limit. Stiff vibrations are the harmonic ones above 1300 cm⁻¹, of the atoms around the reacting bonds alone. A slab's gap and edges are those of the whole thin slab at its k-points, surface states and underside included, so they aren't the material's own. Where a molecule has no bound empty level, its LUMO is a state of its box. The dipole is the whole cell's, and is positive where its positive end is on top.", "in_order": [{"state": "the surface before the step", "is": "a minimum", "lengths_Å": {"Si81–O85": 1.62}, "stiff_vibrations_per_cm": [3831, 3846], "bonded_neighbours_Å": {"Si81": "O105 1.61, O78 1.62, O85 1.62, O113 1.62", "O85": "Si61 1.61, Si81 1.62"}, "bader_charges_e": {"Si81": 3.35, "O85": -1.69}, "gap_eV": {"r²SCAN+rVV10": 6.6, "HSE06-D3(BJ)": 7.74}, "band_edges_from_the_vacuum_eV": {"r²SCAN+rVV10": {"highest_filled": -8.4, "lowest_empty": -1.8}, "HSE06-D3(BJ)": {"highest_filled": -9.33, "lowest_empty": -1.59}}, "dipole_e_Å": -0.31, "angles_deg": {"Si81–O85–Si61": 157}}, {"state": "the arriving gas", "is": "a molecule of PH₃O₄", "lengths_Å": {"O118–H121": 0.96}, "stiff_vibrations_per_cm": [1324, 3823, 3823, 3826], "bonded_neighbours_Å": {"O117": "P116 1.46", "O118": "H121 0.96, P116 1.58", "H121": "O118 0.96"}, "bader_charges_e": {"O117": -1.54, "O118": -1.39, "H121": 0.62}, "homo_lumo_gap_eV": {"r²SCAN+rVV10": 6.88, "HSE06-D3(BJ)": 7.55}}, {"state": "the adsorbed complex", "is": "a minimum off the path, the lowest that was found with the gas whole, which may lie at another site", "energy_eV": -1.53, "lengths_Å": {"O118–H121": 0.99, "O117–H103": 1.61, "H122–O105": 1.69}, "stiff_vibrations_per_cm": [3208, 3251, 3742, 3811, 3829], "bonded_neighbours_Å": {"H103": "O99 0.99", "O105": "H109 0.97, Si81 1.64", "O117": "P116 1.49", "O118": "H121 0.99, P116 1.56", "H121": "O118 0.99", "H122": "O119 0.99"}, "bader_charges_e": {"H103": 0.66, "O105": -1.44, "O117": -1.55, "O118": -1.46, "H121": 0.66, "H122": 0.68, "sum over the atoms from the gas": 0.0}, "gap_eV": {"r²SCAN+rVV10": 6.61, "HSE06-D3(BJ)": 7.73}, "dipole_e_Å": -0.12}, {"state": "the path's start", "is": "a minimum", "energy_eV": -0.91, "lengths_Å": {"Si81–O117": 3.4, "O85–H121": 2.4, "O118–H121": 0.97, "Si81–O85": 1.64}}, {"state": "saddle 1", "is": "a saddle", "energy_eV": -0.27, "lengths_Å": {"Si81–O117": 1.83, "O85–H121": 1.9, "O118–H121": 0.98, "Si81–O85": 1.77}, "angles_deg": {"O85–Si81–O117": 85, "O118–H121–O85": 140, "Si81–O85–H121": 102}, "imaginary_wavenumber_per_cm": 48, "stiff_vibrations_per_cm": [2956, 3459, 3794, 3810, 3840], "bonded_neighbours_Å": {"Si81": "O113 1.64, O78 1.66, O105 1.73, O85 1.77, O117 1.83", "O85": "Si61 1.60, Si81 1.77", "O117": "P116 1.51, Si81 1.83", "O118": "H121 0.98, P116 1.56", "H121": "O118 0.98"}, "bader_charges_e": {"Si81": 3.35, "O85": -1.67, "O117": -1.62, "O118": -1.44, "H121": 0.66, "sum over the atoms from the gas": -0.03}, "gap_eV": {"r²SCAN+rVV10": 6.05, "HSE06-D3(BJ)": 7.09}, "dipole_e_Å": 0.33}, {"state": "intermediate 1", "is": "a minimum", "energy_eV": -0.45, "lengths_Å": {"Si81–O117": 1.75, "O85–H121": 1.65, "O118–H121": 1.01, "Si81–O85": 1.82}}, {"state": "saddle 2", "is": "a saddle", "energy_eV": -0.41, "lengths_Å": {"Si81–O117": 1.71, "O85–H121": 1.27, "O118–H121": 1.16, "Si81–O85": 1.99}, "angles_deg": {"O85–Si81–O117": 85, "O118–H121–O85": 165, "Si81–O85–H121": 98}, "imaginary_wavenumber_per_cm": 354, "stiff_vibrations_per_cm": [1638, 3038, 3800, 3813, 3814], "bonded_neighbours_Å": {"Si81": "O78 1.62, O113 1.64, O117 1.71, O105 1.74, O85 1.99", "O85": "Si61 1.62, Si81 1.99", "O117": "P116 1.54, Si81 1.71", "O118": "H121 1.16, P116 1.52", "H121": "O118 1.16"}, "bader_charges_e": {"Si81": 3.35, "O85": -1.58, "O117": -1.63, "O118": -1.49, "H121": 0.64, "sum over the atoms from the gas": -0.12}, "gap_eV": {"r²SCAN+rVV10": 6.28, "HSE06-D3(BJ)": 7.32}, "dipole_e_Å": 0.18}, {"state": "the path's end", "is": "a minimum", "energy_eV": -0.85, "lengths_Å": {"Si81–O117": 1.64, "O85–H121": 0.99, "O118–H121": 1.68, "Si81–O85": 2.89}, "stiff_vibrations_per_cm": [3180, 3233, 3640, 3813, 3817], "bonded_neighbours_Å": {"Si81": "O78 1.60, O113 1.60, O117 1.64, O105 1.67", "O85": "H121 0.99, Si61 1.62", "O117": "P116 1.57, Si81 1.64", "O118": "P116 1.47", "H121": "O85 0.99"}, "bader_charges_e": {"Si81": 3.34, "O85": -1.5, "O117": -1.65, "O118": -1.53, "H121": 0.66, "sum over the atoms from the gas": -0.2}, "gap_eV": {"r²SCAN+rVV10": 6.52, "HSE06-D3(BJ)": 7.53}, "dipole_e_Å": 0.28}]}, "structures": {"about": "Positions in Å of the reacting groups and the atoms that hold them, with the vacuum along +z. The minima and saddles are r²SCAN+rVV10's. The slab is periodic in its plane, so two bonded atoms may be printed a cell apart.", "the path's start": "Si61 7.28 14.20 11.88; O78 3.65 13.54 12.34; Si81 4.70 13.37 13.55; O85 6.21 13.62 12.93; O105 4.28 14.46 14.66; O113 4.59 11.89 14.22; P116 7.62 14.21 16.04; O117 6.21 14.27 16.46; O118 8.12 12.89 15.35; O119 8.62 14.27 17.27; O120 8.05 15.34 15.04; H121 7.96 12.88 14.39; H122 8.14 14.45 18.09; H123 7.39 16.05 14.89", "saddle 1": "Si61 7.27 14.16 11.84; O78 3.90 13.43 12.28; Si81 4.69 13.34 13.74; O85 6.23 13.57 12.91; O105 3.22 13.69 14.57; O113 4.92 11.81 14.29; P116 6.79 14.29 15.77; O117 5.45 14.33 15.07; O118 7.73 13.20 15.17; O119 6.68 13.92 17.28; O120 7.42 15.69 15.82; H121 7.48 13.01 14.24; H122 6.62 12.97 17.44; H123 7.17 16.32 15.08", "saddle 2": "Si61 7.34 14.17 11.83; O78 3.90 13.54 12.32; Si81 4.56 13.28 13.78; O85 6.36 13.59 12.98; O105 3.03 13.06 14.58; O113 5.20 11.91 14.42; P116 6.09 14.86 15.70; O117 4.90 14.67 14.73; O118 7.33 14.22 15.09; O119 5.76 14.24 17.10; O120 6.21 16.36 16.03; H121 6.99 13.84 14.06; H122 6.03 13.31 17.15; H123 6.46 16.90 15.22", "the path's end": "Si61 7.52 14.04 11.78; O78 3.56 13.31 12.56; Si81 3.97 13.04 14.08; O85 6.54 13.20 12.76; O105 2.56 13.00 14.97; O113 4.73 11.67 14.39; P116 5.96 14.52 15.68; O117 4.75 14.35 14.69; O118 7.19 13.86 15.21; O119 5.41 13.93 17.05; O120 6.02 16.04 15.96; H121 6.85 13.21 13.70; H122 6.04 13.31 17.43; H123 6.36 16.58 15.19"}, "notes_on_the_results": {"doubts": ["The path's start lies 0.62 eV above the adsorbed complex. No path up to it was converged, so a higher saddle may lie there.", "At saddle 1 none of the step's own bonds is clearly forming or breaking: each is either well beyond a bond's length or little changed by the unstable mode, in which H109 moves most. So it's either a very loose saddle or that of another motion on the way, such as a group's turning. Values that rest on it are this path's, and a better path may lie lower."]}, "run_times": ["search for the lowest product with the learned potential PET-MAD and D3(BJ), 2 runs (115 to 123 atoms): 630 to 684 s each on 16 vCPUs (AMD EPYC).", "r²SCAN+rVV10 relaxation, with the learned potential PET-MAD choosing the steps, 17 runs (112 to 123 atoms): 32 to 221 s each on 16 vCPUs (AMD EPYC, Intel Xeon).", "r²SCAN+rVV10 single point, with a search for lower electronic states, 27 runs (112 to 123 atoms): 34 to 208 s each on 16 vCPUs (AMD EPYC, Intel Xeon, Intel Xeon 6975P-C).", "r²SCAN+rVV10 relaxation of a molecule in the DFT code, with the learned potential PET-MAD choosing the steps, 2 runs (3 to 8 atoms): 9 to 72 s each on 8 vCPUs (AMD EPYC, Intel Xeon).", "r²SCAN+rVV10 single point of a molecule in the DFT code, with a search for lower electronic states, 2 runs (3 to 8 atoms): 13 to 51 s each on 8 vCPUs (AMD EPYC, Intel Xeon).", "relaxations with the learned potential PET-MAD and D3(BJ) (115 atoms): 717 s on 8 vCPUs (AMD EPYC).", "search for the step's paths with the learned potential PET-MAD and D3(BJ), 2 runs (123 atoms): 4,913 to 9,696 s each on 16 vCPUs (Intel Xeon).", "starts for a second search with the learned potential PET-MAD and D3(BJ), 2 runs (123 atoms): 307 to 529 s each on 8 vCPUs (AMD EPYC, Intel Xeon).", "searches for saddles and their ends with a learned potential, and not DFT, 2 runs (123 atoms): 86 to 143 s each on one shared H100.", "single points on a second search's paths with the learned potential PET-MAD and D3(BJ), 2 runs (123 atoms): 116 to 196 s each on 4 vCPUs (AMD EPYC, Intel Xeon).", "r²SCAN+rVV10 search for saddles and their ends in the DFT code, with the learned potential PET-MAD choosing the steps, 2 runs (123 atoms): 1,450 to 4,957 s each on 16 vCPUs (Intel Xeon).", "first guesses at the step's saddles with the learned potential PET-MAD and D3(BJ) (123 atoms): 797 s on 16 vCPUs (AMD EPYC).", "relaxations with a learned potential, and not DFT (123 atoms): 56 s on one shared H100.", "checks of the proposed structures with the learned potential PET-MAD and D3(BJ) (123 atoms): 29 s on 8 vCPUs (AMD EPYC).", "rev-vdW-DF2 single point, with a search for lower electronic states, 2 runs (115 to 123 atoms): 39 to 69 s each on 16 vCPUs (AMD EPYC, Intel Xeon).", "RPBE single point, with a search for lower electronic states, 2 runs (115 to 123 atoms): 37 to 51 s each on 16 vCPUs (Intel Xeon).", "HSE06-D3(BJ) single point, with a search for lower electronic states, 2 runs (115 to 123 atoms): 141 to 454 s each on 16 vCPUs (AMD EPYC, Intel Xeon).", "ωB97M-V single point, with a search for lower electronic states, 2 runs (115 to 123 atoms): 792 to 1,064 s each on 16 vCPUs (Intel Xeon).", "rev-vdW-DF2 single point of a molecule in the DFT code, with a search for lower electronic states (8 atoms): 53 s on 8 vCPUs (Intel Xeon).", "RPBE single point of a molecule in the DFT code, with a search for lower electronic states (8 atoms): 24 s on 8 vCPUs (Intel Xeon).", "HSE06-D3(BJ) single point of a molecule in the DFT code, with a search for lower electronic states (8 atoms): 37 s on 8 vCPUs (Intel Xeon).", "ωB97M-V single point of a molecule in the DFT code, with a search for lower electronic states (8 atoms): 169 s on 8 vCPUs (Intel Xeon).", "rev-vdW-DF2 single points on 4 structures in the DFT code, with a search for lower electronic states, 2 runs (123 atoms): 152 to 500 s each on 16 vCPUs (AMD EPYC, Intel Xeon).", "RPBE single points on 4 structures in the DFT code, with a search for lower electronic states, 2 runs (123 atoms): 139 to 227 s each on 16 vCPUs (Intel Xeon, Intel Xeon 6975P-C).", "HSE06-D3(BJ) single points on 4 structures in the DFT code, with a search for lower electronic states (123 atoms): 1,695 s on 16 vCPUs (Intel Xeon).", "ωB97M-V single points on 4 structures in the DFT code, with a search for lower electronic states (123 atoms): 2,247 s on 16 vCPUs (AMD EPYC).", "r²SCAN+rVV10 force constants by finite differences in the DFT code, 9 runs (115 to 123 atoms): 656 to 4,237 s each on 16 vCPUs (AMD EPYC, Intel Xeon).", "r²SCAN+rVV10 force constants by finite differences in the DFT code (8 atoms): 431 s on 8 vCPUs (Intel Xeon).", "HSE06-D3(BJ) single points on 4 structures in the DFT code, with a search for lower electronic states (123 atoms): 55 s on one H100.", "ωB97M-V single points on 4 structures in the DFT code, with a search for lower electronic states (123 atoms): 118 s on one H100.", "single points of a molecule or a capped cluster in HSE06-D3(BJ), ωB97M-V, r²SCAN+rVV10, in a triple-zeta basis, in the DFT code, 8 runs (8 to 20 atoms): 10 to 46 s each on 8 vCPUs (AMD EPYC 9755, Intel Xeon).", "CCSD(T) of a molecule or a capped cluster in a triple-zeta basis, with MP2 in a quadruple-zeta one, in the DFT code, 2 runs (12 atoms): 33 to 50 s each on 16 vCPUs (AMD EPYC 9755, Intel Xeon).", "CCSD(T) of a molecule or a capped cluster in a triple-zeta basis, with MP2 in a quadruple-zeta one, in the DFT code (8 atoms): 59 s on 8 vCPUs (Intel Xeon).", "CCSD(T) of a molecule or a capped cluster in a triple-zeta basis, with MP2 in a quadruple-zeta one, in the DFT code, 5 runs (20 atoms): 44 to 96 s each on 32 vCPUs (AMD EPYC, AMD EPYC 9755, Intel Xeon)."]}